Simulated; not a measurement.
{"formula": "CaMgSi2O6", "space_group": "C2/c", "property": "the electronic and static permittivities, Born charges and optical vibrations at Γ", "method": {"name": "the dielectric response, starting from the crystal as relaxed in HSE06+D3", "program": "our DFT code", "run_in": "HSE06+D3", "as_run": ["Our DFT code calculated the response to a field and the vibrations at Γ by perturbation theory in HSE06+D3, for the relaxed crystal. The force constants come from a coarser k-mesh than usual, and are corrected by the change that r²SCAN shows between the two."], "by_quantity": ["birefringence: HSE06+D3, of the electrons alone, at long wavelengths; in size", "refractive index: HSE06+D3, of the electrons alone, at long wavelengths"], "in_general": "Perturbation theory gives the electronic permittivity and, except in most magnets, the Born charges. Where it can't take the ground state's functional, another stands in. Harmonic vibrations give the ions' part. Against measurements, r²SCAN's electronic permittivity was typically 5% off (HSE06's 2%), at worst 31% high or 66% low, and the top frequency 3%. Across 120 crystals, r²SCAN's static permittivity was typically 4% off below 20, and 21% above. Our DFT code gives the electrons' response and force constants. A repeat uses VASP. Our own scripts take slopes where runs give only forces or Berry phases, impose symmetry and sum rules, find the modes, and apply Gonze and Lee's formulas."}, "notes": ["Our DFT code calculated the response to a field and the vibrations at Γ by perturbation theory in HSE06+D3, for the relaxed crystal. The force constants come from a coarser k-mesh than usual, and are corrected by the change that r²SCAN shows between the two."], "structure": {"cell": {"a": 9.682, "b": 8.824, "c": 5.214, "beta": 105.76}, "sites": [["Ca", "4e", 0, 0.1985, 0.25], ["Mg", "4e", 0, 0.5909, 0.25], ["Si", "8f", 0.2136, 0.094, 0.7703], ["O", "8f", 0.1153, 0.4119, 0.1421], ["O", "8f", 0.1387, 0.2518, 0.6787], ["O", "8f", 0.1485, 0.0191, 0.0059]], "relaxed_in": "HSE06+D3", "starting_structure": "a measured one from the Crystallography Open Database"}, "values": {"electronic_permittivity": 2.79, "static_permittivity": 7.8, "refractive_index": 1.671, "birefringence": 0.034, "lowest_optical_vibration_at_Γ_in_cm⁻¹": 119, "highest_vibration_at_Γ_without_the_longitudinal_shift_in_cm⁻¹": 1093, "highest_vibration_at_Γ_with_the_longitudinal_shift_in_cm⁻¹": 1162}, "notes_on_the_results": {"notes": ["Electronic permittivity ε∞, with the ions held: 2.78 along b, and from 2.74 to 2.86 in the plane of a and c, with a mean of 2.79. Well below the gap and above the vibrations, the mean gives a refractive index of 1.671, and the birefringence is 0.034.", "Born charges in e, as means over directions: Ca +2.42, Mg +2.14, Si +3.18, O1 −1.79 (principal values −2.21, −1.63 and −1.55), O2 −1.79 (principal values −2.20, −1.76 and −1.41), O3 −1.88 (principal values −2.77, −1.46 and −1.41).", "Static permittivity, with the ions free and the cell held: 7.08 along b, and from 7.26 to 9.10 in the plane of a and c, with a mean of 7.82. Of the 5.02 that the ions add to the mean, 1.01 comes from the vibration at 140 cm⁻¹ (kinetic energy 56% Ca and 33% O), 0.78 from that at 455 cm⁻¹ (63% O, 22% Si and 15% Mg) and 0.43 from that at 309 cm⁻¹ (43% Mg, 42% O and 12% Si). The polar vibrations' mean frequency, weighted by what each adds and taken over inverse squares, is 245 cm⁻¹.", "Optical vibrations at Γ, without the longitudinal shift, run from 119 to 1093 cm⁻¹, and number 57. The lowest one's kinetic energy is 72% Ca, 14% Si and 12% O, and the highest one's 57% O and 43% Si. With the field that a long polar wave brings, the highest frequency in any direction is 1162 cm⁻¹."]}, "run_times": {"this_calculation": ["Our DFT code, HSE06+D3 DFPT Γ-point phonons with their ground state (20 atoms, 18 k-points): 31 min on 16 vCPUs (AMD EPYC).", "Our DFT code, r²SCAN DFPT Γ-point phonons with their ground state, 2 runs (20 atoms): 2.8 min (45 k-points) and 2.8 min (18 k-points) on 16 vCPUs.", "Our DFT code, HSE06 single point (20 atoms, 12 k-points): 13 s on 16 vCPUs (AMD EPYC).", "Our DFT code, HSE06 DFPT permittivity and Born charges with their ground state (20 atoms, 12 k-points): 1.7 min on 16 vCPUs (AMD EPYC).", "Together these used 10 vCPU-hours."]}}